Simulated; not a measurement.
{"formula": "RaMoO4", "space_group": "I4_1/a", "property": "relaxed structure and formation energy", "method": {"name": "r²SCAN", "program": "dft", "known_error": "On oxides and halides in our tests, it missed measured formation enthalpies by 0.07 eV per atom and volumes by 1% on average."}, "notes": ["A learned potential took the relaxation's first steps, and DFT finished it. No distortion of lower symmetry was looked for, except any that an order of spins or orbitals brings, so the crystal may be unstable against one.", "The values with spin–orbit coupling rest on a further run, with no atom moved. All the others leave it out.", "The hull is built from a list of measured and predicted phases of these elements, in the same method. Most of those were relaxed by a learned potential and then loosely by DFT, which in a few left the potential's cell as it was.", "In our tests the cohesive energies of 22 transition metals missed by 0.4 eV per atom on average, and a compound carries its elements' errors in proportion.", "The formation energy is relative to bcc Ra, bcc Mo and O₂ molecules.", "Nearly all the compounds of Ra from which the hull is built are copies of like elements' compounds, so a missing competing phase is likelier than usual.", "Radium has no stable isotope, so this crystal is radioactive.", "In a wide-gap oxide of Ti, V, Nb, Ta, Mo or W, the gap in r²SCAN is typically 0 to 15% below the measured edge of absorption, by our tests."], "structure": {"origin_choice": 2, "cell": {"a": 5.707, "c": 13.19}, "sites": [["Ra", "4a", 0, 0.25, 0.125], ["Mo", "4b", 0, 0.25, 0.625], ["O", "16f", 0.1101, 0.0177, 0.7003]], "relaxed_in": "r²SCAN", "before_relaxation": {"source": "a guess, made by putting other elements into another crystal's structure, with its cell estimated from like compounds, by learned potentials and a fit to DFT's volumes", "space_group": "I4_1/a", "origin_choice": 2, "cell": {"a": 5.737, "c": 13.177}, "sites": [["Ra", "4a", 0, 0.25, 0.125], ["Mo", "4b", 0, 0.25, 0.625], ["O", "16f", 0.1043, 0.0131, 0.6992]]}}, "values": {"formation_energy_eV_per_atom": -2.712, "energy_above_hull_meV_per_atom": 0, "cohesive_energy_eV_per_atom": 5.79, "band_gap_eV": 4.58, "gap_is_direct": true, "least_direct_gap_eV": 4.58, "density_g_per_cm3": 5.97, "volume_Å3_per_atom": 17.9, "magnetic_order": "none", "formation_energy_with_spin_orbit_eV_per_atom": -2.71, "band_gap_with_spin_orbit_eV": 4.55, "least_direct_gap_with_spin_orbit_eV": 4.55, "dimensions_of_bonding": 3, "is_polar": false, "nearest_neighbours_Å": {"Mo–O": 1.77, "Ra–O": 2.84}, "neighbours": {"Ra": "8 O (4 at 2.84 and 4 at 2.88 Å) [RaO₈ triangular dodecahedron]", "Mo": "4 O at 1.77 Å [MoO₄ tetrahedron]", "O": "1 Mo at 1.77 Å and 2 Ra at 2.84 and 2.88 Å"}, "lowest_mixture_of_other_formulas": [{"formula": "Ra3Mo2O9", "space_group": "R-3c", "share_of_atoms": 0.667, "formation_energy_eV_per_atom": -2.732, "structure_is_by_analogy": true}, {"formula": "RaMo3O10", "space_group": "P2_1/c", "share_of_atoms": 0.333, "formation_energy_eV_per_atom": -2.347, "structure_is_by_analogy": true}], "energy_above_that_mixture_meV_per_atom": -108}, "notes_on_the_results": {"notes": ["Through its 8 O, Ra shares edges with 4 Ra, and corners with 8 Mo. Through its 4 O, Mo shares corners with 8 Ra.", "Another structure of this formula, one built by analogy with a form of BaCrO₄, in space group Pnma, lies 20 meV per atom above the crystal.", "The relaxed crystal is itself among the listed phases, one built by analogy with a form of BaMoO₄.", "No moments survive from a start with parallel spins.", "The band gap is direct, at Γ."]}, "run_times": {"relaxation_and_ground_state": ["The learned potential PET-MAD, first guess at the structure, which DFT may not use (12 atoms): 11 s on 4 vCPUs (AMD EPYC).", "r²SCAN single point, 3 runs (12 atoms): from 9 s (32 k-points) to 23 s (4×4×4 k-mesh, spin-polarised) on 4 vCPUs (Intel Xeon), summing to 50 s.", "r²SCAN relaxation (12 atoms, 4×4×4 k-mesh, 7 steps): 46 s on 4 vCPUs (Intel Xeon).", "r²SCAN single point with band energies, 2 runs (12 atoms, 4×4×4 k-mesh): 11 s (bands at 3 k-points) and 16 s (bands at 44 k-points) on 4 vCPUs (Intel Xeon).", "r²SCAN+SOC single point with band energies (12 atoms, 32 k-points, bands at 7 k-points): 27 s on 16 vCPUs (Intel Xeon).", "Together these used 16 vCPU-minutes."]}}